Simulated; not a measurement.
{"formula": "SrRhCuAs2", "space_group": "I-4m2", "property": "band gap", "method": {"name": "HSE06, without phonons or spin–orbit coupling", "program": "dft", "known_error": "In our tests HSE06 closed several narrow gaps, of up to 0.3 eV, and an optical one of 0.75 eV. A zero can also be false where the real crystal has a lower symmetry."}, "structure": {"cell": {"a": 4.181, "c": 11.149}, "sites": [["Sr", "2a", 0, 0, 0], ["Rh", "2c", 0, 0.5, 0.25], ["Cu", "2d", 0, 0.5, 0.75], ["As", "4e", 0, 0, 0.3645]], "relaxed_in": "r²SCAN", "starting_structure": "a calculated one from the Alexandria database"}, "values": {"band_gap_eV": 0.0}, "ground_state": {"method": "r²SCAN", "program": "dft", "energy_above_hull_meV_per_atom": 94, "band_gap_eV": 0.0, "magnetic_order": "none"}, "run_times": {"this_property": ["HSE06 single point with band energies (5 atoms, 147 k-points, bands at 8 k-points): 16 s on 16 vCPUs (AMD EPYC)."]}}